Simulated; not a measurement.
{"formula": "CsYCdSe3", "space_group": "Cmcm", "property": "point defect", "of": {"defect": "Cs vacancy"}, "method": {"name": "HSE06 supercell at one k-point, with the atoms held where r²SCAN+rVV10 left them after a search in PBEsol, and corrected for its size", "program": "VASP 6.6.1, with our DFT code for the band gap and the permittivities, and pydefect 0.10.1 for the correction", "known_error": "This sort of defect wasn't checked systematically, but donors' levels deeper than 0.1 eV were 0.3 eV from measured ones on average, and anion vacancies' 0.5 eV; it binds localised holes less deeply than our study in r²SCAN, by up to 2 eV in the widest gaps."}, "notes": ["Charges from +1 to −1 were calculated, in a supercell of 48 atoms whose images lie 10.2 Å apart. There, at one mean-value k-point, away from Γ, VASP relaxed five defect structures with PBEsol, and then, with r²SCAN+rVV10, the best at each charge that the defect held. A relaxation stops, often at its first step in the second functional, once it is predicted to gain under 4 meV more in the first or 8 meV in the second, and that gain is counted. One that runs out of steps may have up to 50 meV left. The size correction (after Kumagai and Oba) uses a static permittivity of 7.0 to 13.3 by axis.", "The remaining notes are on the crystal's structure and ground state.", "The gap in r²SCAN+rVV10 is typically 20 to 30% too narrow, by our tests."], "caution": "Some of these results are doubtful; see the notes after them.", "structure": {"cell": {"a": 4.247, "b": 15.82, "c": 11.094}, "sites": [["Cs", "4c", 0, 0.2571, 0.25], ["Y", "4a", 0, 0, 0], ["Cd", "4c", 0, 0.5431, 0.25], ["Se", "4c", 0, 0.9407, 0.25], ["Se", "8f", 0, 0.379, 0.5444]], "relaxed_in": "r²SCAN+rVV10", "starting_structure": "a measured one from the Crystallography Open Database"}, "values": {"host_band_gap_eV": 3.14, "stable_charges": [0, -1], "further_charges_may_be_stable": true, "transition_levels": [{"charges": "0/-1", "above_valence_band_eV": null, "below_conduction_band_eV": null}]}, "ground_state": {"method": "r²SCAN+rVV10", "program": "our DFT code", "energy_above_hull_meV_per_atom": 0, "magnetic_order": "none"}, "notes_on_the_results": {"notes": ["VASP then ran HSE06 on two of the defect's structures and on the perfect cell, with the atoms held. Those are the states that were stable in r²SCAN or might become so, and the hybrid hasn't tested any other charge. The valence-band top is the perfect cell's highest level, moved by r²SCAN's step from its k-point to the true top, and the gap of 3.1 eV is HSE06's by our DFT code.", "As the Fermi level rises through the gap, the defect's charge goes from 0 to −1. (0/−1) isn't settled: at a charge of 0, the study in r²SCAN, with self-interaction taken out, traps its hole, and the hybrid binds it less than that study does, and by under 0.6 eV if at all, on a structure from that study. It isn't known whether the defect can turn positive.", "Counting from the valence-band top, the study from r²SCAN+rVV10's energies, in the same gap, has (0/−1) at 0.48 eV. That study's energy at a charge of 0 isn't plain r²SCAN's, whose self-interaction tends to spread a carrier. The trapped hole's energy is taken from its orbital, as calculated in the same structure without that carrier.", "At a charge of −1, its 8 nearest Se (at first 3.60 to 3.79 Å away) move about 0.05 Å outwards, its 2 nearest Cd (at first 4.00 Å away) move about 0.05 Å inwards, and its 2 nearest Cs (at first 4.25 Å away) move about 0.2 Å inwards.", "With self-interaction taken out, the study in r²SCAN traps a hole 0.48 eV from the valence-band top, at a charge of 0. Methods can differ by half an eV or more on such a carrier, even on one structure.", "These further numbers aren't settled. A state at a charge of 0 isn't counted, since a carrier is bound less than in r²SCAN with its self-interaction taken out. If it is counted, then by HSE06's own states, at 0 and −1, (0/−1) lies 0.17 eV above the valence-band top.", "No starting structure put a second hole into the first one's distortion, so a state with two may lie lower than any here, which would deepen its level or add one.", "The study in r²SCAN has these doubts, which the hybrid hasn't tested. With the Fermi level at the conduction-band bottom, Cd on Cs's site and a distant vacancy of Cd together cost 0.9 eV less, so there this vacancy may turn into such a pair.", "HSE06 often makes so wide a gap too narrow, by a few tenths of an eV or, in the widest, by over 2 eV, so levels may lie further from one edge or both than is given, and one just inside the true gap may be missed."]}, "run_times": {"this_property": ["Our DFT code, r²SCAN single point, 2 runs (12 atoms): 15 s (24 k-points) and 19 s (120 k-points) on 4 vCPUs (AMD EPYC).", "Our DFT code, r²SCAN single point with band energies (12 atoms, 24 k-points, bands at 49 k-points): 9 s on 16 vCPUs (Intel Xeon).", "Our DFT code, r²SCAN single point with band energies (12 atoms, 24 k-points, bands at 8 k-points): 12 s on 4 vCPUs (AMD EPYC).", "Our DFT code, HSE06 single point with band energies (12 atoms, 24 k-points, bands at 1 k-point): 77 s on 16 vCPUs (AMD EPYC).", "Our DFT code, r²SCAN single point with band energies (12 atoms, 81 k-points, bands at 4 k-points): 21 s on 4 vCPUs (Intel Xeon).", "Our DFT code, r²SCAN DFPT Γ-point phonons, permittivity and Born charges with their ground state (12 atoms, 40 k-points, further k-points of its own for the field's response): 59 s on 16 vCPUs (AMD EPYC).", "pydefect, finite-size charge corrections, 13 runs: 1 to 3 s each on 4 vCPUs, summing to 26 s.", "Its runs, timed or not, include those on the perfect crystal, and the semilocal search for the defect's structures."]}}